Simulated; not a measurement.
{"formula": "CaLaCr2O6", "space_group": "Pmn2_1", "property": "magnetic ground state among collinear orders", "method": {"name": "r²SCAN+U (U = 1 eV on Cr)", "program": "dft", "known_error": "On oxides and halides with a U in our tests, it told rightly whether a magnet has a net moment or is an antiferromagnet in 158 of 184, missed measured ordered moments by 0.3 μB on average, and gave an order to 10 of 11 that really have none. Its competing phases and elements may have used one too. Put on one zero, their energies agreed within 0.13 meV per atom in nine of ten, but about one magnetic run in fifty ended in another state."}, "notes": ["The moments are spins alone, and a site's is that within a sphere whose radius is about 0.4 of its atom's shortest bond.", "A label such as O3 counts that element's sites, in the structure's order.", "In our tests on oxides, the gap in r²SCAN with a U missed measured ones by 0.5 eV on average, and was about as often too wide as too narrow."], "caution": "Some of these results are doubtful; see the notes after them.", "values": {"magnetic_order": "antiferromagnetic", "kind_of_order_is_decided_in_this_method": true, "net_moment_μB_per_formula_unit": 0.0, "site_moments_μB": {"Cr": [2.24, -2.24, 1.79, -1.79], "O3": [0.06, -0.06, 0.0]}, "list_of_orders": [{"order": "spins opposed in none of the Cr–Cr pairs at 3.79 Å, none at 3.81 Å, all at 3.83 Å and all at 3.84 Å", "energy_meV_per_magnetic_atom": -18.9}, {"order": "spins opposed in none of the Cr–Cr pairs at 3.79 Å, none at 3.81 Å, half at 3.83 Å and half at 3.84 Å", "energy_meV_per_magnetic_atom": -17.5}, {"order": "spins opposed in none of the Cr–Cr pairs at 3.79 Å, all at 3.81 Å, half at 3.83 Å and half at 3.84 Å", "energy_meV_per_magnetic_atom": -7.8}, {"order": "the ground state's order (spins opposed in all of the Cr–Cr pairs at 3.79 Å, all at 3.81 Å, half at 3.83 Å and half at 3.84 Å)", "energy_meV_per_magnetic_atom": -6.8}, {"order": "parallel spins", "energy_meV_per_magnetic_atom": 0}, {"order": "spins opposed in all of the Cr–Cr pairs at 3.79 Å, all at 3.81 Å, all at 3.83 Å and all at 3.84 Å", "energy_meV_per_magnetic_atom": 19.0}]}, "structure": {"cell": {"a": 7.723, "b": 5.372, "c": 5.375}, "sites": [["Ca", "2a", 0, 0.2157, 0], ["La", "2a", 0, 0.7287, 0.4919], ["Cr", "4b", 0.2496, 0.2512, 0.4942], ["O", "2a", 0, 0.2602, 0.5642], ["O", "2a", 0, 0.764, 0.9352], ["O", "4b", 0.2132, 0.4653, 0.2083], ["O", "4b", 0.2189, 0.9705, 0.2732]], "relaxed_in": "r²SCAN+U (U = 1 eV on Cr)", "starting_structure": "a calculated one from the Materials Project"}, "ground_state": {"method": "r²SCAN+U", "program": "dft", "energy_above_hull_meV_per_atom": 23}, "notes_on_the_results": {"notes": ["By their coarse meshes of k-points, the list's energies can be several meV off.", "Spins are opposed in half of the Cr–Cr pairs at 3.79 Å and in half at 3.81 Å. The pairs that O bridges at over 140° are Cr–O–Cr at 3.79 Å (157°) and 3.81 Å (160°), half opposed; and Cr–O–Cr at 3.86 Å (158 to 161°), all opposed.", "This is the lowest state found from 20 collinear starts. The list's distances and energies, per Cr, are from rougher runs with fewer k-points, on the structure relaxed from parallel spins. With the two compared states relaxed and with the full k-points, this state lies 32 meV per Cr below parallel spins. The order that is lowest in the list ends 5.0 meV per Cr above this one. The list leaves out further states, from −6.6 up.", "In its magnetic order, a distortion strains the crystal by up to 0.7% and shifts atoms by up to 0.03 Å, which is averaged out in the structure that is given. Before that averaging, half of Cr has 6 O at 1.89 to 1.97 Å and half has 6 O (1 at 1.95, 3 at 1.96 and 2 at 1.97 Å).", "The electrons with a U may settle in several states, and this is the lowest that a search found in this cell."]}}